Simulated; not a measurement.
{"formula": "Ti3GeC", "space_group": "Cmcm", "property": "electric field gradients and quadrupole couplings", "method": {"name": "r²SCAN", "program": "dft", "known_error": "In our tests on 74 crystals, 83 quadrupole couplings of various elements lay typically 10% from the measured ones, and within 25% four times in five, though small ones can be far off."}, "notes": ["The gradients are for atoms at rest. Vzz is the tensor's principal value of largest size. A coupling is the size of eQVzz/h, for the isotope's tabulated quadrupole moment Q (Stone, IAEA, INDC(NDS)-0833, 2021). A site's number counts its element's sites in the structure's order."], "caution": "Some of these results are doubtful; see the notes after them.", "structure": {"cell": {"a": 3.187, "b": 10.52, "c": 8.26}, "sites": [["Ti", "4c", 0, 0.0466, 0.25], ["Ti", "8f", 0, 0.3718, 0.0457], ["Ge", "4c", 0, 0.7484, 0.25], ["C", "4a", 0, 0, 0]], "relaxed_in": "r²SCAN", "starting_structure": "a calculated one from the Alexandria database"}, "values": {"sites": {"Ti1": {"Vzz_1e21_V_per_m2": 7.67, "asymmetry": 0.99, "isotope": "49Ti", "quadrupole_coupling_size_MHz": 45.8, "highest_NQR_line_MHz": 8.78}, "Ti2": {"Vzz_1e21_V_per_m2": 3.56, "asymmetry": 0.21, "Vzz_axis": "at 85° to its shortest bond (to C)", "isotope": "49Ti", "quadrupole_coupling_size_MHz": 21.3, "highest_NQR_line_MHz": 4.54}, "Ge": {"Vzz_1e21_V_per_m2": 8.08, "asymmetry": 0.59, "isotope": "73Ge", "quadrupole_coupling_size_MHz": 38.3, "highest_NQR_line_MHz": 6.2}, "C": {"Vzz_1e21_V_per_m2": -0.11, "asymmetry": 0.31}}}, "ground_state": {"method": "r²SCAN", "program": "dft", "energy_above_hull_meV_per_atom": 0, "magnetic_order": "none"}, "notes_on_the_results": {"notes": ["At Ge and C, a coarser mesh of k-points may change the gradient by up to a quarter, or by 0.04 × 10²¹ V/m² where it is small.", "Where the asymmetry is near 1, Vzz's sign and axis say little."]}, "run_times": {"this_property": ["r²SCAN single point with electric field gradients, 2 runs (10 atoms): 11 s (1,280 k-points) and 23 s (3,024 k-points) on 16 vCPUs (AMD EPYC)."]}}